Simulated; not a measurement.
{"formula": "Y3CuGeSe7", "space_group": "P6_3", "property": "elastic stiffness", "method": {"name": "r²SCAN, from the stresses under strains of about 1% with the atoms relaxed, at 0 K", "program": "dft", "known_error": "In our tests of r²SCAN on semiconductors and insulators without moments, the bulk modulus was typically 6% from the measured one (167 crystals), and the shear modulus 4%, mostly too high (57)."}, "notes": ["The constants are the independent ones, in Voigt's notation, with x along a and y in the plane of a and b.", "The first three moduli are a polycrystal's, as Hill's means of Reuss's and Voigt's bounds, and they give the sound speeds and the Debye temperature. The hydrostatic bulk modulus is a single crystal's, in the limit of zero pressure. The minimum conductivity is Cahill's estimate of what vibrations alone would carry in the same solid fully disordered, at high temperature, and isn't the crystal's.", "An elastically stable crystal can still have unstable vibrations.", "The remaining notes are on the crystal's structure and ground state.", "r²SCAN puts Cu's and Ag's filled d levels too high, so such a compound's gap is typically 0.6 to 1.1 eV too narrow, and can close."], "values": {"bulk_modulus_GPa": 55.3, "shear_modulus_GPa": 26.5, "young_modulus_GPa": 68.6, "poisson_ratio": 0.29, "elastically_stable": true, "elastic_constants_GPa": {"C11": 107, "C12": 37.5, "C13": 44.9, "C33": 55.0, "C44": 31.6}, "density_g_per_cm3": 5.63, "hydrostatic_bulk_modulus_GPa": 52.3, "bulk_modulus_bounds_GPa": [52.3, 58.3], "shear_modulus_bounds_GPa": [23.9, 29.2], "universal_anisotropy_index": 1.2, "bulk_over_shear_modulus": 2.08, "young_moduli_along_x_y_z_GPa": [70.8, 70.8, 27.2], "linear_compressibilities_along_x_y_z_per_TPa": [2.56, 2.56, 14.0], "longitudinal_sound_speed_km_per_s": 4.01, "transverse_sound_speed_km_per_s": 2.17, "mean_sound_speed_km_per_s": 2.42, "debye_temperature_K": 252, "minimum_lattice_thermal_conductivity_W_per_m_K": 0.57}, "measured": ["Measured: density 5.773 g/cm³ (hexagonal, calculated from X-ray cell)."], "structure": {"cell": {"a": 10.267, "c": 6.18}, "sites": [["Y", "6c", 0.1406, 0.3573, 0], ["Cu", "2a", 0, 0, 0.4282], ["Ge", "2b", "1/3", "2/3", 0.5832], ["Se", "2b", "1/3", "2/3", 0.2038], ["Se", "6c", 0.0938, 0.5724, 0.7456], ["Se", "6c", 0.1064, 0.2615, 0.4491]], "relaxed_in": "r²SCAN", "starting_structure": "a calculated one from the Materials Project"}, "ground_state": {"method": "r²SCAN", "program": "dft", "energy_above_hull_meV_per_atom": 9, "magnetic_order": "none"}, "run_times": {"this_property": ["r²SCAN relaxation in a fixed cell for the elastic constants, 5 runs (24 atoms, 45 k-points): from 32 s (3 steps) to 2.2 min (5 steps) on 16 vCPUs (AMD EPYC), summing to 6.8 min."]}}